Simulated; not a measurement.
{"material": "amorphous SiO₂/largely crystalline HfO₂ with an oxide layer of 50% Ca and 50% Zr", "family": "dipole layers between amorphous silica and largely crystalline hafnia", "design": {"dopant": "Zr", "codopant": "Ca", "share": 50}, "added_cations_1e14_per_cm2": {"Ca": 3.63, "Zr": 3.63}, "method": "Learned potentials made this structure. NEP89 quenched the two films, and PET-MAD relaxed them, and then, with every mass set to 25 u, melted the middle of the stack at 5000 K, held it at 3200 K for 4.5 ps, cooled it to 1400 K in 9 ps and then to 100 K, and relaxed it. r²SCAN at 500 eV (PAW, Γ point, dipole correction) then relaxed it for up to 12 steps, towards 0.12 eV/Å. Atoms tagged 0 stayed where the potentials put them, and those tagged 2 moved as one body. The undoped stacks' and crystalline oxides' values were calculated beforehand in the DFT code, with the same PAW files. A threshold shift is the vacuum step of a blank, which is the same stack with a layer of HfO₂, less this stack's.", "check_against_measurements": "This method missed its check: for six elements, differences between mean shifts were 0.32 V off, where 0.25 was allowed and predicting no change gives 0.44. That supports a large change's direction, and not its size. The other quantities are unchecked. No measured shift was compared for Ca. No measured shift was compared for Zr.", "limits": "There is no silicon channel, gate metal or fixed charge, and the layer was put at the interface by hand. The potentials have no explicit long-range electrostatics. PET-MAD's energies favour large dipoles more than r²SCAN's do, so it probably exaggerates differences between layers. The slab's free faces can set its gap. The melt's height is fixed by an assumed volume for each oxide, which the added thickness mostly repeats.", "note": "This is one small glass. Its step scatters from glass to glass by 0.6 to 1.2 V, depending on the layer, so only the mean of many is a prediction. A state's shares are as the DFT code divides it among the atoms, and another division would give other shares.", "zero_of_the_shifts": "The blank only adds HfO₂ to HfO₂, which should shift nothing, yet its vacuum step lies 0.26 ± 0.05 V from that of the stack with no layer, for an unknown cause. So the zero of these shifts is unsure by about that much, and those from the blank were mostly more negative than the measured ones.", "threshold_shift_of_all_cells_V": {"mean": -0.482, "standard_error": 0.075, "cells": 127, "mean_from_the_stack_with_no_layer": -0.213}, "r2SCAN": {"vacuum_step_hafnia_less_silica_eV": -0.958, "slab_gap_eV": 3.961, "highest_filled_state_shares": {"Si": 0.0, "O": 0.95, "Hf": 0.05, "Zr": 0.0, "Ca": 0.0}, "lowest_empty_state_shares": {"Si": 0.0, "O": 0.38, "Hf": 0.42, "Zr": 0.18, "Ca": 0.01}, "threshold_shift_V": -1.183, "largest_force_left_eV_per_angstrom": 0.047, "dopants": {"Ca": {"effective_coordination_number": 4.3, "oxygen_bond_angstrom": 2.321, "share_of_its_oxygens_on_Si": 0.65, "share_of_its_oxygens_on_Hf": 0.53}, "Zr": {"effective_coordination_number": 5.57, "oxygen_bond_angstrom": 2.095, "share_of_its_oxygens_on_Si": 0.19, "share_of_its_oxygens_on_Hf": 0.86}}, "Si_O_Si_bridges": 40, "oxygens_on_one_Si": 16, "O_O_bonds": 0}, "structure_from_the_learned_potentials": {"cell_angstrom": [10.5, 10.5, 29.0], "elements": "Si Si O O O Si O Si Si O O Si O O Si O O O O O O Si O O Si Si Si Si O O O Si O O O O Si O Si O O O O O Si O O O Si O O Si O Si O O Si O O O Si O Si O O O O O Si O Si O Hf O Hf O O O O O O O O O Hf Hf Hf Hf O O O O O O O Hf Hf Hf O O O O O Hf Hf O O O O Hf O Hf O O O Hf O Hf Hf O Hf O O Hf O O O O Hf Hf Hf O Hf O O O O O Hf O Hf O O O O Zr O Zr O Zr Ca O O O O Ca O O Ca O O O Zr Ca", "tags": "11010011101110000100101101000010011000100000001101111100010111110011101111111111112121212122211211222122222122221212212212121221212111212111122211111111111111111111", "positions_angstrom": [[9.812, 4.908, 12.545], [5.768, 7.542, 9.579], [6.332, 1.3, 5.26], [3.196, 5.12, 12.652], [5.314, 8.679, 8.468], [4.929, 1.329, 6.114], [3.165, 0.716, 12.288], [7.808, 4.073, 10.622], [1.563, 0.167, 12.366], [9.841, 3.925, 6.988], [6.547, 4.617, 11.413], [8.46, 9.592, 17.225], [1.43, 3.473, 11.491], [1.359, 10.039, 5.507], [8.41, 9.022, 7.455], [3.289, 8.158, 5.687], [5.456, 6.79, 6.484], [9.105, 4.952, 11.125], [3.045, 9.826, 7.7], [9.927, 9.384, 7.026], [4.504, 6.662, 10.089], [8.284, 3.799, 7.449], [2.961, 2.095, 10.002], [9.723, 6.343, 16.323], [10.483, 0.13, 6.152], [8.995, 5.323, 15.322], [7.74, 1.018, 6.035], [6.879, 6.454, 7.178], [4.402, 2.863, 6.194], [0.426, 1.409, 7.022], [0.81, 0.522, 13.824], [3.821, 6.833, 6.466], [3.861, 0.31, 5.424], [7.414, 5.053, 15.372], [9.811, 3.41, 13.119], [8.003, 7.577, 6.85], [0.567, 2.962, 7.414], [3.082, 6.84, 7.945], [1.366, 2.348, 10.325], [7.867, 2.301, 7.021], [8.279, 9.181, 9.047], [9.19, 0.723, 5.281], [6.716, 6.516, 8.797], [3.444, 5.372, 5.84], [4.472, 10.071, 8.473], [1.948, 3.514, 6.839], [5.357, 1.864, 11.359], [4.266, 10.367, 10.054], [2.856, 9.693, 6.07], [2.738, 3.96, 17.358], [7.981, 2.499, 11.061], [3.49, 5.828, 9.13], [6.541, 8.176, 10.823], [6.935, 1.478, 11.698], [8.104, 3.951, 9.041], [0.556, 2.949, 9.032], [3.469, 4.04, 6.79], [0.844, 1.007, 11.123], [7.447, 10.14, 6.817], [8.339, 10.041, 15.664], [3.381, 5.442, 14.238], [1.745, 9.091, 12.299], [1.968, 4.981, 11.612], [9.196, 5.85, 13.736], [3.98, 4.497, 8.295], [5.157, 0.792, 7.648], [2.274, 5.492, 10.129], [7.266, 0.035, 11.139], [3.956, 1.2, 10.927], [7.414, 4.981, 6.753], [7.922, 9.111, 10.671], [9.076, 8.656, 11.621], [7.748, 4.076, 19.611], [7.354, 5.632, 18.447], [7.707, 7.245, 19.542], [2.546, 2.586, 19.931], [9.346, 8.346, 20.065], [4.447, 4.36, 14.827], [5.018, 2.688, 17.644], [9.41, 2.907, 20.126], [4.852, 5.577, 18.485], [9.059, 5.525, 20.233], [2.345, 9.551, 23.731], [5.796, 7.783, 19.991], [2.342, 2.867, 22.205], [1.061, 10.083, 16.004], [5.842, 8.116, 22.211], [0.908, 5.333, 16.974], [4.093, 6.713, 21.725], [5.926, 3.084, 19.996], [9.344, 9.547, 23.736], [7.592, 9.235, 21.918], [2.342, 1.491, 23.678], [0.268, 3.925, 18.309], [10.469, 1.399, 16.415], [4.095, 0.202, 23.303], [2.756, 7.651, 15.905], [9.828, 1.866, 18.374], [2.343, 6.741, 23.681], [0.593, 9.234, 21.915], [0.596, 6.714, 21.724], [7.895, 2.754, 18.09], [0.593, 3.984, 21.913], [5.843, 2.868, 22.206], [7.594, 0.2, 23.304], [2.34, 4.3, 23.732], [7.591, 6.715, 21.725], [10.077, 9.23, 17.312], [4.092, 1.464, 21.722], [7.593, 5.451, 23.304], [0.595, 1.463, 21.72], [9.343, 2.867, 22.205], [8.344, 0.341, 18.344], [5.844, 4.296, 23.735], [4.573, 0.241, 18.938], [4.093, 5.451, 23.306], [7.594, 1.463, 21.721], [6.634, 0.324, 14.848], [0.594, 5.45, 23.303], [9.343, 6.738, 23.678], [0.562, 8.61, 19.026], [4.093, 3.985, 21.917], [2.5, 6.582, 17.517], [9.343, 8.117, 22.209], [2.358, 8.446, 20.02], [4.096, 9.237, 21.914], [9.343, 1.487, 23.674], [2.072, 2.863, 14.729], [2.344, 8.117, 22.208], [2.625, 0.752, 19.292], [0.594, 0.202, 23.301], [5.849, 9.3, 14.167], [3.885, 3.939, 19.002], [7.632, 8.285, 17.737], [5.842, 9.545, 23.74], [4.025, 6.947, 14.396], [9.344, 4.298, 23.733], [2.096, 9.229, 17.54], [6.324, 1.433, 18.53], [2.738, 1.134, 17.241], [0.477, 5.09, 19.999], [5.844, 1.485, 23.673], [7.594, 3.985, 21.915], [5.84, 6.736, 23.68], [0.721, 5.754, 12.315], [3.858, 7.089, 19.255], [7.024, 1.65, 13.337], [0.235, 2.437, 14.597], [2.582, 5.362, 19.87], [3.652, 2.754, 15.983], [6.209, 6.499, 16.691], [4.5, 8.134, 17.172], [10.016, 4.051, 15.662], [6.242, 0.192, 16.945], [3.076, 9.637, 15.238], [10.442, 7.94, 13.097], [4.782, 1.231, 15.275], [2.027, 5.674, 15.133], [4.024, 8.922, 13.044], [0.392, 6.61, 18.675], [0.632, 0.417, 19.122], [0.944, 8.296, 15.182], [4.266, 10.153, 16.845], [6.382, 4.063, 13.517]]}, "structure_after_r2SCAN": {"cell_angstrom": [10.5, 10.5, 29.0], "elements": "Si Si O O O Si O Si Si O O Si O O Si O O O O O O Si O O Si Si Si Si O O O Si O O O O Si O Si O O O O O Si O O O Si O O Si O Si O O Si O O O Si O Si O O O O O Si O Si O Hf O Hf O O O O O O O O O Hf Hf Hf Hf O O O O O O O Hf Hf Hf O O O O O Hf Hf O O O O Hf O Hf O O O Hf O Hf Hf O Hf O O Hf O O O O Hf Hf Hf O Hf O O O O O Hf O Hf O O O O Zr O Zr O Zr Ca O O O O Ca O O Ca O O O Zr Ca", "tags": "11010011101110000100101101000010011000100000001101111100010111110011101111111111112121212122211211222122222122221212212212121221212111212111122211111111111111111111", "positions_angstrom": [[9.739, 5.11, 12.428], [5.771, 7.546, 9.579], [6.332, 1.3, 5.26], [3.182, 5.276, 12.55], [5.314, 8.679, 8.468], [4.929, 1.329, 6.114], [3.2, 0.861, 12.237], [7.802, 4.152, 10.595], [1.608, 0.294, 12.346], [9.841, 3.925, 6.988], [6.521, 4.662, 11.37], [8.396, 9.843, 17.077], [1.448, 3.513, 11.492], [1.359, 10.039, 5.507], [8.41, 9.022, 7.455], [3.289, 8.158, 5.687], [5.456, 6.79, 6.484], [9.046, 5.143, 11.005], [3.045, 9.826, 7.7], [9.927, 9.384, 7.026], [4.503, 6.666, 10.088], [8.284, 3.799, 7.449], [2.969, 2.168, 9.927], [9.67, 6.608, 16.154], [10.483, 0.13, 6.152], [8.95, 5.568, 15.177], [7.74, 1.018, 6.035], [6.879, 6.454, 7.178], [4.402, 2.863, 6.194], [0.426, 1.409, 7.022], [0.833, 0.72, 13.756], [3.821, 6.833, 6.466], [3.861, 0.31, 5.424], [7.377, 5.276, 15.234], [9.683, 3.613, 12.998], [8.003, 7.577, 6.85], [0.567, 2.962, 7.414], [3.082, 6.84, 7.945], [1.386, 2.398, 10.307], [7.867, 2.301, 7.021], [8.279, 9.181, 9.047], [9.19, 0.723, 5.281], [6.716, 6.516, 8.797], [3.444, 5.372, 5.84], [4.472, 10.071, 8.473], [1.948, 3.514, 6.839], [5.382, 1.964, 11.2], [4.246, 10.399, 10.047], [2.856, 9.693, 6.07], [2.654, 4.217, 17.168], [8.039, 2.582, 11.022], [3.495, 5.831, 9.12], [6.516, 8.233, 10.817], [6.943, 1.591, 11.606], [8.104, 3.951, 9.041], [0.556, 2.949, 9.032], [3.469, 4.04, 6.79], [0.867, 1.056, 11.078], [7.447, 10.14, 6.817], [8.287, 10.304, 15.523], [3.352, 5.665, 14.12], [1.796, 9.218, 12.278], [1.937, 5.042, 11.555], [9.154, 6.091, 13.592], [3.98, 4.497, 8.295], [5.157, 0.792, 7.648], [2.237, 5.503, 10.057], [7.243, 0.12, 11.086], [3.972, 1.291, 10.85], [7.414, 4.981, 6.753], [7.895, 9.18, 10.657], [9.052, 8.759, 11.614], [7.618, 4.335, 19.394], [7.222, 5.887, 18.244], [7.597, 7.491, 19.337], [2.425, 2.811, 19.723], [9.235, 8.586, 19.867], [4.413, 4.609, 14.752], [4.909, 2.905, 17.483], [9.308, 3.197, 19.921], [4.748, 5.81, 18.333], [8.942, 5.786, 20.002], [2.222, 9.796, 23.519], [5.687, 8.028, 19.795], [2.22, 3.112, 21.993], [1.009, 10.354, 15.89], [5.719, 8.36, 21.999], [0.862, 5.591, 16.809], [3.97, 6.957, 21.513], [5.805, 3.333, 19.805], [9.221, 9.792, 23.524], [7.47, 9.479, 21.706], [2.219, 1.736, 23.466], [0.183, 4.17, 18.106], [10.391, 1.666, 16.247], [3.972, 0.446, 23.091], [2.708, 7.912, 15.732], [9.734, 2.133, 18.193], [2.22, 6.986, 23.469], [0.47, 9.479, 21.703], [0.473, 6.958, 21.512], [7.786, 2.995, 17.905], [0.47, 4.229, 21.701], [5.72, 3.112, 21.994], [7.471, 0.445, 23.092], [2.218, 4.544, 23.52], [7.468, 6.959, 21.513], [10.008, 9.476, 17.161], [3.969, 1.708, 21.51], [7.471, 5.696, 23.092], [0.473, 1.707, 21.508], [9.22, 3.111, 21.993], [8.266, 0.588, 18.192], [5.722, 4.54, 23.522], [4.477, 0.492, 18.762], [3.97, 5.696, 23.094], [7.472, 1.707, 21.509], [6.57, 0.533, 14.732], [0.471, 5.695, 23.091], [9.221, 6.982, 23.466], [0.464, 8.842, 18.867], [3.971, 4.23, 21.705], [2.441, 6.846, 17.342], [9.22, 8.361, 21.997], [2.261, 8.7, 19.844], [3.973, 9.482, 21.702], [9.22, 1.731, 23.462], [2.017, 3.147, 14.536], [2.221, 8.362, 21.996], [2.519, 0.975, 19.084], [0.471, 0.446, 23.089], [5.775, 9.488, 14.116], [3.775, 4.177, 18.83], [7.549, 8.536, 17.548], [5.72, 9.79, 23.528], [4.007, 7.165, 14.244], [9.221, 4.542, 23.52], [2.051, 9.49, 17.418], [6.22, 1.66, 18.385], [2.635, 1.37, 17.035], [0.353, 5.315, 19.804], [5.721, 1.73, 23.461], [7.471, 4.23, 21.703], [5.718, 6.981, 23.468], [0.694, 5.86, 12.198], [3.756, 7.323, 19.087], [6.981, 1.829, 13.231], [0.189, 2.673, 14.443], [2.467, 5.592, 19.676], [3.571, 2.969, 15.826], [6.105, 6.747, 16.482], [4.442, 8.38, 16.997], [9.994, 4.313, 15.486], [6.169, 0.441, 16.802], [3.023, 9.888, 15.087], [10.474, 8.077, 13.045], [4.74, 1.488, 15.113], [1.974, 5.944, 14.953], [4.092, 9.031, 12.825], [0.327, 6.854, 18.498], [0.529, 0.678, 18.917], [0.892, 8.55, 15.084], [4.208, 10.379, 16.677], [6.332, 4.19, 13.48]]}, "run_times": ["melt and quench of 2 cells with the learned potential PET-MAD, 64 runs (164 atoms): 1,963 to 5,732 s each on 4 vCPUs (AMD EPYC, Intel Xeon).", "r²SCAN relaxation, 127 runs (164 atoms): 104 to 916 s each on 16 vCPUs (AMD EPYC, Intel Xeon).", "HSE06 single point, 4 runs (164 atoms): 477 to 692 s each on 16 vCPUs (AMD EPYC, Intel Xeon)."]}